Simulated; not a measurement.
{"material": "amorphous SiO₂/largely crystalline HfO₂ with an oxide layer of 75% Ge and 25% Mg", "family": "dipole layers between amorphous silica and largely crystalline hafnia", "design": {"dopant": "Mg", "codopant": "Ge", "share": 75}, "added_cations_1e14_per_cm2": {"Ge": 5.44, "Mg": 1.81}, "method": "Learned potentials made this structure. NEP89 quenched the two films, and PET-MAD relaxed them, and then, with every mass set to 25 u, melted the middle of the stack at 5000 K, held it at 3200 K for 4.5 ps, cooled it to 1400 K in 9 ps and then to 100 K, and relaxed it. r²SCAN at 500 eV (PAW, Γ point, dipole correction) then relaxed it for up to 12 steps, towards 0.12 eV/Å. Atoms tagged 0 stayed where the potentials put them, and those tagged 2 moved as one body. The undoped stacks' and crystalline oxides' values were calculated beforehand in the DFT code, with the same PAW files. A threshold shift is the vacuum step of a blank, which is the same stack with a layer of HfO₂, less this stack's.", "check_against_measurements": "This method missed its check: for six elements, differences between mean shifts were 0.32 V off, where 0.25 was allowed and predicting no change gives 0.44. That supports a large change's direction, and not its size. The other quantities are unchecked. No measured shift was compared for Ge.", "limits": "There is no silicon channel, gate metal or fixed charge, and the layer was put at the interface by hand. The potentials have no explicit long-range electrostatics. PET-MAD's energies favour large dipoles more than r²SCAN's do, so it probably exaggerates differences between layers. The slab's free faces can set its gap. The melt's height is fixed by an assumed volume for each oxide, which the added thickness mostly repeats.", "note": "This is one small glass. Its step scatters from glass to glass by 0.6 to 1.2 V, depending on the layer, so only the mean of many is a prediction. A state's shares are as the DFT code divides it among the atoms, and another division would give other shares.", "zero_of_the_shifts": "The blank only adds HfO₂ to HfO₂, which should shift nothing, yet its vacuum step lies 0.26 ± 0.05 V from that of the stack with no layer, for an unknown cause. So the zero of these shifts is unsure by about that much, and those from the blank were mostly more negative than the measured ones. This layer's mean shift is negative from the blank and positive from the stack with no layer, so the calculation doesn't show which way it moves a threshold.", "threshold_shift_of_all_cells_V": {"mean": -0.193, "standard_error": 0.07, "cells": 127, "mean_from_the_stack_with_no_layer": 0.063}, "r2SCAN": {"vacuum_step_hafnia_less_silica_eV": -1.153, "slab_gap_eV": 4.099, "highest_filled_state_shares": {"Si": 0.03, "O": 0.95, "Hf": 0.0, "Mg": 0.02, "Ge": 0.0}, "lowest_empty_state_shares": {"Si": 0.01, "O": 0.55, "Hf": 0.22, "Mg": 0.01, "Ge": 0.21}, "threshold_shift_V": -0.699, "largest_force_left_eV_per_angstrom": 0.085, "dopants": {"Ge": {"effective_coordination_number": 4.08, "oxygen_bond_angstrom": 1.769, "share_of_its_oxygens_on_Si": 0.2, "share_of_its_oxygens_on_Hf": 0.6}, "Mg": {"effective_coordination_number": 3.99, "oxygen_bond_angstrom": 1.958, "share_of_its_oxygens_on_Si": 0.44, "share_of_its_oxygens_on_Hf": 0.44}}, "Si_O_Si_bridges": 43, "oxygens_on_one_Si": 10, "O_O_bonds": 0}, "structure_from_the_learned_potentials": {"cell_angstrom": [10.5, 10.5, 29.0], "elements": "Si Si Si O O O O O Si O O O O O O O O O Si O Si O O O Si O O O O O Si O Si O O Si Si O Si Si Si O O O Si O O O Si O O Si O Si Si O O O O O O O O Si O O O Si Si O Si Si Hf O O Hf Hf O Hf O O O O O O Hf O Hf O Hf Hf O O Hf Hf O O O O Hf O O Hf O O O O Hf Hf Hf O Hf O O O O O Hf O O O O O Hf O Hf Hf O Hf O O O Hf O Hf O O O O O Hf O O O O O O Mg O Mg Ge O O Ge O Ge O O O O Ge O O O Ge Ge", "tags": "1010001100100101101101001010101101011000111101100110110100011001010110001221222122211212222212121222111211211122111121211121212211112222212111211111111111111111111111", "positions_angstrom": [[5.887, 7.631, 11.489], [5.356, 6.507, 5.972], [5.455, 1.626, 9.325], [4.18, 5.397, 5.811], [1.628, 4.806, 5.739], [1.114, 8.47, 7.906], [4.61, 2.525, 10.352], [4.503, 3.794, 12.622], [8.049, 5.33, 6.184], [6.78, 2.412, 8.636], [0.43, 1.695, 13.452], [6.089, 2.103, 6.12], [2.906, 4.525, 8.035], [2.794, 1.891, 12.295], [0.042, 10.028, 6.107], [6.829, 4.303, 11.483], [7.507, 7.623, 11.733], [6.75, 5.894, 5.378], [2.737, 5.66, 9.258], [5.325, 9.062, 12.059], [1.043, 8.726, 6.314], [5.53, 7.74, 9.901], [2.514, 9.02, 5.754], [9.442, 9.755, 8.44], [0.133, 1.946, 9.592], [4.476, 9.098, 7.658], [5.321, 6.347, 12.274], [7.927, 3.803, 6.692], [1.65, 10.01, 12.659], [8.487, 1.21, 6.889], [0.404, 4.742, 10.404], [0.827, 1.114, 10.803], [0.017, 8.71, 9.064], [0.836, 4.951, 11.956], [3.513, 2.834, 6.098], [1.403, 1.085, 12.311], [9.744, 1.908, 14.537], [0.571, 7.324, 5.653], [4.574, 1.642, 6.471], [4.758, 7.742, 8.492], [4.285, 2.37, 11.959], [9.102, 2.11, 9.89], [5.994, 0.332, 10.128], [7.61, 10.342, 12.189], [0.358, 5.767, 6.092], [0.912, 3.388, 9.735], [0.74, 9.075, 10.418], [5.62, 6.753, 7.554], [9.351, 6.058, 8.618], [1.202, 5.964, 9.699], [9.306, 4.959, 9.868], [4.083, 9.208, 6.077], [3.224, 5.424, 10.837], [2.227, 5.873, 12.123], [9.804, 0.37, 7.311], [9.544, 7.45, 9.364], [4.896, 7.964, 5.352], [0.142, 5.61, 7.713], [4.504, 1.344, 8.076], [5.317, 1.215, 12.485], [2.824, 5.688, 13.624], [0.369, 1.413, 8.016], [4.37, 0.25, 5.653], [5.805, 4.785, 12.585], [9.456, 5.36, 5.357], [1.836, 7.441, 12.073], [3.315, 7.041, 8.658], [0.906, 8.745, 11.987], [6.05, 10.486, 11.741], [8.207, 6.273, 7.504], [3.06, 4.377, 6.412], [7.349, 2.369, 7.1], [7.341, 0.149, 15.836], [9.981, 5.22, 23.591], [6.484, 8.027, 23.647], [8.246, 10.297, 19.557], [1.234, 9.178, 23.216], [9.983, 10.47, 23.592], [8.231, 3.928, 23.22], [3.5, 2.147, 15.814], [1.233, 7.708, 21.825], [1.231, 5.184, 21.633], [2.981, 5.221, 23.587], [1.165, 7.486, 15.088], [4.855, 3.555, 17.844], [2.983, 1.345, 22.117], [6.645, 8.252, 16.814], [8.234, 9.177, 23.22], [6.479, 2.778, 23.648], [6.482, 1.341, 22.122], [1.232, 3.928, 23.215], [8.23, 2.457, 21.834], [5.509, 10.44, 15.132], [2.983, 6.594, 22.117], [8.246, 4.955, 19.532], [4.741, 10.434, 21.634], [4.932, 0.677, 17.696], [2.983, 8.031, 23.642], [4.738, 5.185, 21.635], [4.733, 3.928, 23.217], [2.921, 3.896, 19.323], [3.034, 6.275, 20.043], [10.116, 2.497, 18.064], [8.233, 7.707, 21.831], [1.267, 6.562, 18.126], [0.9, 3.964, 17.733], [8.232, 5.181, 21.637], [1.398, 10.43, 19.317], [10.099, 7.622, 18.248], [2.803, 3.245, 17.313], [4.735, 7.709, 21.829], [9.98, 1.342, 22.12], [1.44, 1.456, 18.075], [9.9, 1.124, 19.796], [8.254, 5.875, 15.606], [8.167, 3.618, 17.748], [8.232, 10.432, 21.637], [7.626, 3.983, 15.356], [6.482, 5.218, 23.594], [3.159, 9.122, 19.113], [9.295, 8.405, 16.568], [1.074, 9.138, 17.587], [1.231, 10.434, 21.633], [6.463, 2.402, 18.155], [9.986, 8.03, 23.643], [4.67, 10.311, 19.534], [4.736, 9.178, 23.218], [1.23, 2.457, 21.826], [1.208, 5.063, 19.499], [8.147, 6.619, 18.224], [6.488, 1.102, 19.904], [9.962, 6.359, 19.984], [6.484, 6.592, 22.121], [4.733, 2.459, 21.828], [9.982, 6.593, 22.119], [6.483, 10.468, 23.596], [2.984, 10.471, 23.586], [9.931, 3.836, 19.708], [2.98, 2.78, 23.641], [2.805, 4.888, 16.215], [4.725, 4.932, 19.514], [3.064, 0.976, 20.042], [9.983, 2.78, 23.644], [6.484, 9.012, 19.35], [10.139, 2.178, 16.08], [8.868, 3.213, 14.096], [7.656, 8.642, 14.442], [7.904, 3.458, 10.268], [6.798, 2.175, 16.059], [3.143, 7.307, 18.344], [8.256, 8.816, 12.775], [6.326, 4.671, 14.123], [2.703, 10.183, 15.576], [6.497, 7.412, 18.482], [8.759, 0.603, 14.588], [4.166, 0.589, 15.988], [9.9, 9.126, 19.515], [4.991, 6.495, 18.175], [3.307, 7.568, 16.311], [6.53, 6.354, 20.054], [2.513, 6.268, 15.254], [9.956, 8.555, 12.7], [8.0, 0.659, 17.759], [6.522, 3.822, 19.708], [7.976, 7.542, 15.841], [1.941, 8.739, 16.103]]}, "structure_after_r2SCAN": {"cell_angstrom": [10.5, 10.5, 29.0], "elements": "Si Si Si O O O O O Si O O O O O O O O O Si O Si O O O Si O O O O O Si O Si O O Si Si O Si Si Si O O O Si O O O Si O O Si O Si Si O O O O O O O O Si O O O Si Si O Si Si Hf O O Hf Hf O Hf O O O O O O Hf O Hf O Hf Hf O O Hf Hf O O O O Hf O O Hf O O O O Hf Hf Hf O Hf O O O O O Hf O O O O O Hf O Hf Hf O Hf O O O Hf O Hf O O O O O Hf O O O O O O Mg O Mg Ge O O Ge O Ge O O O O Ge O O O Ge Ge", "tags": "1010001100100101101101001010101101011000111101100110110100011001010110001221222122211212222212121222111211211122111121211121212211112222212111211111111111111111111111", "positions_angstrom": [[5.98, 7.63, 11.458], [5.356, 6.507, 5.972], [5.482, 1.601, 9.304], [4.18, 5.397, 5.811], [1.628, 4.806, 5.739], [1.114, 8.47, 7.906], [4.744, 2.553, 10.35], [4.691, 3.775, 12.667], [8.049, 5.33, 6.184], [6.78, 2.412, 8.636], [0.735, 1.791, 13.187], [6.089, 2.103, 6.12], [2.906, 4.525, 8.035], [3.152, 1.678, 12.283], [0.042, 10.028, 6.107], [6.916, 4.365, 11.403], [7.61, 7.542, 11.591], [6.75, 5.894, 5.378], [2.762, 5.647, 9.24], [5.538, 9.092, 12.061], [1.043, 8.726, 6.314], [5.517, 7.75, 9.902], [2.514, 9.02, 5.754], [9.442, 9.755, 8.44], [0.251, 1.931, 9.596], [4.476, 9.098, 7.658], [5.4, 6.369, 12.276], [7.927, 3.803, 6.692], [1.773, 9.953, 12.589], [8.487, 1.21, 6.889], [0.434, 4.75, 10.386], [1.191, 1.1, 10.628], [0.017, 8.71, 9.064], [0.891, 4.958, 11.931], [3.513, 2.834, 6.098], [1.696, 1.024, 12.16], [10.041, 1.949, 14.247], [0.571, 7.324, 5.653], [4.574, 1.642, 6.471], [4.758, 7.742, 8.492], [4.563, 2.356, 11.967], [9.243, 2.034, 10.04], [6.036, 0.279, 10.042], [7.882, 10.266, 11.913], [0.358, 5.767, 6.092], [0.948, 3.411, 9.7], [0.792, 9.08, 10.381], [5.62, 6.753, 7.554], [9.351, 6.058, 8.618], [1.237, 5.978, 9.694], [9.338, 4.947, 9.856], [4.083, 9.208, 6.077], [3.291, 5.328, 10.777], [2.321, 5.822, 12.051], [9.804, 0.37, 7.311], [9.552, 7.448, 9.368], [4.896, 7.964, 5.352], [0.142, 5.61, 7.713], [4.504, 1.344, 8.076], [5.732, 1.295, 12.401], [2.94, 5.592, 13.523], [0.369, 1.413, 8.016], [4.37, 0.25, 5.653], [5.952, 4.821, 12.566], [9.456, 5.36, 5.357], [2.05, 7.415, 11.958], [3.315, 7.041, 8.658], [1.065, 8.675, 11.912], [6.286, 10.479, 11.644], [8.207, 6.273, 7.504], [3.06, 4.377, 6.412], [7.349, 2.369, 7.1], [7.784, 0.107, 15.59], [10.507, 5.245, 23.256], [7.01, 8.052, 23.312], [8.75, 10.311, 19.24], [1.76, 9.203, 22.881], [10.509, 10.495, 23.258], [8.758, 3.952, 22.886], [4.018, 2.227, 15.499], [1.759, 7.733, 21.49], [1.757, 5.208, 21.298], [3.508, 5.245, 23.252], [1.559, 7.549, 14.941], [5.348, 3.552, 17.579], [3.509, 1.369, 21.782], [7.075, 8.268, 16.547], [8.761, 9.202, 22.885], [7.006, 2.802, 23.313], [7.008, 1.366, 21.787], [1.758, 3.953, 22.88], [8.756, 2.481, 21.499], [5.971, 10.457, 14.829], [3.51, 6.619, 21.782], [8.755, 4.992, 19.198], [5.267, 10.458, 21.3], [5.433, 0.691, 17.37], [3.51, 8.055, 23.308], [5.264, 5.209, 21.3], [5.259, 3.953, 22.883], [3.401, 3.918, 19.031], [3.547, 6.302, 19.704], [10.607, 2.544, 17.738], [8.759, 7.732, 21.496], [1.77, 6.635, 17.792], [1.388, 4.015, 17.385], [8.758, 5.206, 21.302], [1.906, 10.504, 18.992], [10.586, 7.682, 17.902], [3.306, 3.27, 17.031], [5.261, 7.733, 21.494], [10.506, 1.367, 21.785], [1.952, 1.531, 17.733], [10.44, 1.136, 19.451], [8.735, 5.918, 15.279], [8.64, 3.692, 17.422], [8.758, 10.456, 21.303], [8.017, 4.024, 15.13], [7.008, 5.243, 23.259], [3.664, 9.159, 18.77], [9.684, 8.533, 16.28], [1.526, 9.247, 17.29], [1.757, 10.458, 21.298], [6.971, 2.421, 17.868], [10.512, 8.054, 23.308], [5.173, 10.33, 19.21], [5.262, 9.203, 22.883], [1.756, 2.482, 21.491], [1.706, 5.113, 19.155], [8.649, 6.666, 17.892], [6.992, 1.123, 19.595], [10.476, 6.39, 19.636], [7.01, 6.616, 21.786], [5.259, 2.483, 21.493], [10.508, 6.618, 21.784], [7.009, 10.493, 23.261], [3.51, 10.495, 23.251], [10.432, 3.862, 19.376], [3.507, 2.805, 23.306], [3.397, 5.015, 16.096], [5.223, 4.943, 19.195], [3.583, 1.015, 19.698], [10.509, 2.804, 23.31], [6.99, 9.036, 19.056], [10.489, 2.246, 15.767], [9.133, 3.225, 13.786], [7.947, 8.656, 14.227], [7.991, 3.388, 10.282], [7.256, 2.182, 15.798], [3.668, 7.334, 18.018], [8.459, 8.736, 12.542], [6.582, 4.744, 14.064], [3.156, 10.288, 15.269], [6.987, 7.44, 18.187], [9.133, 0.598, 14.294], [4.652, 0.654, 15.669], [10.363, 9.121, 19.213], [5.496, 6.504, 17.864], [3.783, 7.674, 16.002], [7.049, 6.383, 19.727], [2.899, 6.318, 15.111], [10.133, 8.347, 12.593], [8.493, 0.706, 17.472], [7.04, 3.858, 19.406], [8.411, 7.563, 15.577], [2.417, 8.846, 15.822]]}, "run_times": ["melt and quench of 2 cells with the learned potential PET-MAD, 64 runs (166 atoms): 1,960 to 6,501 s each on 4 vCPUs (AMD EPYC, Intel Xeon).", "r²SCAN relaxation, 128 runs (166 atoms): 92 to 930 s each on 16 vCPUs (AMD EPYC, Intel Xeon).", "HSE06 single point, 4 runs (166 atoms): 463 to 975 s each on 16 vCPUs (AMD EPYC, Intel Xeon)."]}